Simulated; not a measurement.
{"formula": "La6Pd2In", "space_group": "Immm", "property": "electric field gradients and quadrupole couplings", "method": {"name": "r²SCAN", "program": "our DFT code", "known_error": "In our tests on 74 crystals, 83 quadrupole couplings of various elements lay typically 10% from the measured ones, and within 25% four times in five, though small ones can be far off."}, "notes": ["The gradients are for atoms at rest. Vzz is the tensor's principal value of largest size. A coupling is the size of eQVzz/h, for the isotope's tabulated quadrupole moment Q (Stone, IAEA, INDC(NDS)-0833, 2021). A site's number counts its element's sites in the structure's order.", "Spin–orbit coupling is left out, which can move the gradients at and beside In. In our tests it moved some heavy elements' by next to nothing, and Bi's in Bi₂Se₃ by over half."], "caution": "Some of these results are doubtful; see the notes after them.", "values": {"sites": {"La1": {"Vzz_1e21_V_per_m2": 8.83, "asymmetry": 0.65, "isotope": "139La", "quadrupole_coupling_size_MHz": 44.0, "highest_NQR_line_MHz": 9.0}, "La2": {"Vzz_1e21_V_per_m2": 4.16, "asymmetry": 0.07, "isotope": "139La", "quadrupole_coupling_size_MHz": 20.7, "highest_NQR_line_MHz": 4.44}, "La3": {"Vzz_1e21_V_per_m2": -10.5, "asymmetry": 0.01, "isotope": "139La", "quadrupole_coupling_size_MHz": 52.2, "highest_NQR_line_MHz": 11.2}, "Pd1": {"Vzz_1e21_V_per_m2": 15.9, "asymmetry": 0.42, "isotope": "105Pd", "quadrupole_coupling_size_MHz": 253, "highest_NQR_line_MHz": 73.5}, "Pd2": {"Vzz_1e21_V_per_m2": -15.6, "asymmetry": 0.32, "isotope": "105Pd", "quadrupole_coupling_size_MHz": 250, "highest_NQR_line_MHz": 73.4}, "In1": {"Vzz_1e21_V_per_m2": 5.12, "asymmetry": 0.38, "Vzz_axis": "along b", "isotope": "115In", "quadrupole_coupling_size_MHz": 95.6, "highest_NQR_line_MHz": 15.7}, "In2": {"Vzz_1e21_V_per_m2": 2.27, "asymmetry": 0.12, "Vzz_axis": "along c", "isotope": "115In", "quadrupole_coupling_size_MHz": 42.5, "highest_NQR_line_MHz": 7.07}}}, "structure": {"cell": {"a": 9.762, "b": 10.67, "c": 10.94}, "sites": [["La", "8l", 0, 0.3083, 0.238], ["La", "8m", 0.1892, 0, 0.1652], ["La", "8n", 0.2916, 0.3264, 0], ["Pd", "4g", 0, 0.1975, 0], ["Pd", "4i", 0, 0, 0.3649], ["In", "2b", 0, 0.5, 0.5], ["In", "2d", 0.5, 0, 0.5]], "relaxed_in": "r²SCAN", "starting_structure": "a calculated one from the Alexandria database"}, "ground_state": {"method": "r²SCAN", "program": "our DFT code", "energy_above_hull_meV_per_atom": 28, "magnetic_order": "none"}, "notes_on_the_results": {"notes": ["By Löwdin's projections, In1's p orbital along the axis of Vzz holds 0.85 electrons, and the two across it 0.84 each on average; In2's p orbital along the axis of Vzz holds 0.78 electrons, and the two across it 0.78 each on average. These counts move charge from anions to cations, so they compare only between sites with like neighbours, and to about 0.03 electron. In our tests an imbalance of under 0.2 electron followed the gradient poorly.", "The gradient at Pd1 and Pd2 is what is left of large parts that cancel. In our repeats of gradients over 0.3 × 10²¹ V/m² that passed our other checks, our DFT code's and VASP's sizes differed by over a quarter at 3 of 36 sites of Pd and 12 of 55 of Pt.", "At La1, La2, La3, Pd1 and Pd2, a coarser mesh of k-points may change the gradient by up to a quarter, or by 0.04 × 10²¹ V/m² where it is small."]}, "run_times": {"this_property": ["Our DFT code, r²SCAN single point with electric field gradients, 2 runs (18 atoms): 33 s (192 k-points) and 47 s (7×7×7 k-mesh) on 16 vCPUs (Intel Xeon).", "Our DFT code, r²SCAN single point (18 atoms, 192 k-points): 45 s on 16 vCPUs (Intel Xeon).", "Together these used 33 vCPU-minutes."]}}